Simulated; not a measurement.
{"material": "amorphous Sn₂₉Al₂₇Si₂₃In₂₁ oxide", "family": "amorphous oxide semiconductors", "design": {"base": "In", "second": "Al", "second_percent": 27, "third": "Si", "third_percent": 23, "fourth": "Sn", "fourth_percent": 29}, "nominal_atomic_percent": {"Al": 9.78, "In": 7.61, "O": 63.77, "Si": 8.33, "Sn": 10.51}, "method": "One cell of this glass, which learned potentials quenched from the melt and DFT then relaxed. One cell's values scatter about the glass's. Springs kept the hot anions from pairing. So fast a quench leaves more disorder than a real glass has, and the composition may really crystallise or unmix. VASP then calculated the cells in r²SCAN+rVV10 at one k-point, without spin. A cell counts as relaxed if no force is over 0.15 eV/Å. A learned potential proposes how the ions follow a strain or a field, and directions in which it slides are pinned. That can leave one cell's modulus a fifth too high. The moduli are Voigt's averages, an upper bound. Neighbours are counted within 1.32 times the cation's usual distance to its three nearest anions, and their means are over the cations. The mean bond length averages each kind of bond's median. The formation energy is from the elements' crystals and molecules, whose runs had their own cutoff and k-meshes, with no correction. The electrons' responses are plain r²SCAN's. The spectrum is of independent electrons on a finer mesh, with the empty bands raised by HSE06's shift. Tauc's line is fitted where α is 30,000 to 200,000 per cm, and no gap is given where it ends well below the cells' lowest transitions. The index is at 633 nm, from ε∞ in a finite field, with that spectrum's dispersion.", "check_against_measurements": {"summary": "Against measurements on dense films and bulk glasses of oxides and oxynitrides, this method's mean error, and its root-mean-square error in a change, were: density 1% low and 5% (45 cases); Young's modulus 18% low and 21% (29 cases); index 1% high and 3% (34 cases); dielectric constant κ 3% low and 37% (76 cases); Tauc gap 13% low and 23% (31 cases, and 1 with no value). Over amorphous materials of all sorts, they were 1% high and 2% for 50 bond lengths, and 1% high and 13% for 53 coordination numbers. No formation energy or thermal conductivity was compared.", "properties": {"density": {"bar": "met", "least_change_taken_as_resolved": "12%"}, "Young's modulus": {"bar": "missed, with an error in a change of 21% (23% among films), against a bar of 11% and 64% for predicting no change", "least_change_taken_as_resolved": "26%"}, "refractive index": {"bar": "missed, with an error in a change of 4.1% among films, against a bar of 3.5% and 19% for predicting no change", "least_change_taken_as_resolved": "7%"}, "dielectric constant κ": {"bar": "missed, with an error in a change of 37% (45% among films), against a bar of 15% and 90% for predicting no change", "least_change_taken_as_resolved": "57%"}, "mean bond length": {"bar": "missed, with an error in a change of 2.7% among films, against a bar of 2% and 22% for predicting no change", "least_change_taken_as_resolved": "4%"}, "mean coordination number": {"bar": "missed, with an error in a change of 13% (15% among films), against a bar of 10% and 69% for predicting no change", "least_change_taken_as_resolved": "17%"}}}, "atoms_in_the_cell": {"Al": 10, "In": 8, "O": 65, "Si": 8, "Sn": 11}, "density_g_per_cm3": 4.904, "youngs_modulus_gpa": 116.839, "mean_coordination": 5.0, "mean_bond_length_angstrom": 1.94, "formation_energy_ev_per_atom": -2.385, "static_dielectric_constant": 10.878, "refractive_index": 1.834, "bulk_modulus_gpa": 95.374, "shear_modulus_gpa": 45.083, "electronic_dielectric_constant": 3.268, "hse06_gap_between_levels_at_gamma_ev": 3.471, "failures": [], "structure_from_the_learned_potential": {"cubic_cell_side_angstrom": 10.867, "positions_angstrom": {"Al": [[9.968, 9.615, 0.249], [1.153, 1.616, 5.463], [5.884, 8.238, 3.647], [3.769, 9.62, 7.562], [2.417, 9.709, 10.454], [4.126, 5.631, 4.647], [0.051, 10.051, 4.957], [2.62, 3.224, 8.736], [1.478, 7.571, 3.824], [9.294, 9.371, 8.075]], "In": [[4.648, 4.424, 0.146], [9.147, 1.112, 3.284], [1.743, 4.376, 2.278], [6.917, 10.345, 9.738], [7.678, 2.901, 9.218], [6.659, 10.647, 6.12], [3.595, 7.11, 1.725], [9.054, 4.608, 1.415]], "O": [[2.904, 5.305, 0.88], [2.376, 10.241, 8.654], [3.258, 9.07, 6.036], [7.839, 1.048, 5.084], [0.151, 0.888, 4.256], [9.079, 7.496, 7.973], [5.283, 2.338, 5.131], [9.767, 8.115, 1.302], [4.383, 8.638, 2.852], [0.801, 9.212, 0.022], [9.713, 0.317, 0.945], [3.109, 0.195, 0.415], [5.767, 6.502, 4.165], [5.267, 2.731, 1.543], [3.621, 4.923, 8.942], [10.669, 7.23, 4.23], [3.751, 4.254, 3.588], [9.508, 9.812, 3.774], [9.036, 4.569, 8.873], [8.143, 7.177, 5.002], [6.46, 2.912, 7.37], [4.629, 0.366, 6.783], [1.312, 1.829, 8.357], [5.1, 9.665, 8.772], [9.266, 3.154, 4.423], [3.947, 5.433, 6.37], [8.721, 9.266, 9.929], [9.774, 5.1, 6.036], [2.866, 1.767, 5.23], [1.214, 6.824, 6.525], [3.816, 2.825, 7.463], [7.332, 1.257, 2.307], [0.996, 1.633, 0.171], [6.961, 4.439, 4.888], [10.576, 10.492, 8.667], [8.226, 5.862, 2.922], [0.455, 3.087, 6.094], [4.174, 0.426, 3.2], [6.711, 1.389, 10.473], [7.567, 3.463, 0.664], [2.58, 2.413, 2.021], [9.7, 2.326, 9.938], [5.882, 9.032, 0.128], [3.507, 8.301, 10.699], [1.275, 4.361, 8.444], [7.22, 8.314, 2.489], [5.985, 7.085, 9.57], [1.528, 9.325, 4.128], [6.122, 4.359, 9.522], [6.755, 5.81, 7.215], [3.246, 2.715, 10.329], [0.087, 5.258, 1.067], [7.74, 10.252, 7.783], [10.073, 9.121, 6.331], [5.43, 6.142, 1.299], [8.268, 6.265, 10.822], [0.623, 4.566, 3.914], [5.733, 9.393, 4.888], [8.971, 2.332, 7.394], [2.967, 6.712, 3.976], [10.02, 2.692, 1.782], [1.03, 6.963, 9.414], [1.034, 0.141, 6.441], [1.558, 7.474, 2.04], [3.755, 7.803, 8.292]], "Si": [[4.804, 8.254, 9.615], [1.055, 0.22, 8.072], [2.56, 1.68, 0.545], [6.76, 2.13, 1.126], [10.496, 4.049, 5.023], [4.186, 1.836, 6.226], [7.324, 5.883, 4.346], [10.299, 1.764, 0.475]], "Sn": [[7.756, 2.876, 5.819], [10.114, 7.075, 6.247], [6.836, 7.391, 0.695], [4.241, 2.36, 3.332], [7.809, 6.149, 8.821], [10.509, 3.301, 8.17], [0.534, 7.095, 0.403], [2.333, 6.296, 8.053], [9.09, 7.96, 3.222], [3.577, 9.824, 4.304], [5.242, 4.584, 7.649]]}}, "structure_relaxed_by_dft": {"cubic_cell_side_angstrom": 10.837, "positions_angstrom": {"Al": [[9.931, 9.59, 0.252], [1.149, 1.618, 5.445], [5.854, 8.229, 3.631], [3.753, 9.589, 7.541], [2.407, 9.674, 10.429], [4.116, 5.62, 4.631], [0.05, 10.032, 4.954], [2.62, 3.214, 8.722], [1.468, 7.549, 3.807], [9.263, 9.349, 8.056]], "In": [[4.657, 4.419, 0.145], [9.126, 1.102, 3.266], [1.732, 4.363, 2.261], [6.883, 10.316, 9.713], [7.668, 2.886, 9.191], [6.638, 10.615, 6.105], [3.592, 7.081, 1.719], [9.027, 4.596, 1.429]], "O": [[2.907, 5.282, 0.872], [2.363, 10.208, 8.635], [3.232, 9.034, 6.018], [7.83, 1.03, 5.063], [0.152, 0.892, 4.239], [9.047, 7.482, 7.958], [5.286, 2.314, 5.119], [9.72, 8.091, 1.301], [4.361, 8.628, 2.829], [0.79, 9.189, 0.027], [9.672, 0.32, 0.948], [3.112, 0.178, 0.425], [5.743, 6.498, 4.159], [5.248, 2.729, 1.539], [3.625, 4.908, 8.926], [10.637, 7.207, 4.223], [3.741, 4.243, 3.58], [9.481, 9.79, 3.769], [9.021, 4.568, 8.832], [8.12, 7.168, 5.012], [6.445, 2.885, 7.349], [4.599, 0.353, 6.776], [1.312, 1.831, 8.333], [5.076, 9.645, 8.755], [9.235, 3.156, 4.389], [3.932, 5.416, 6.353], [8.682, 9.226, 9.91], [9.731, 5.084, 6.03], [2.862, 1.764, 5.21], [1.203, 6.792, 6.5], [3.808, 2.819, 7.443], [7.308, 1.252, 2.309], [0.998, 1.608, 0.16], [6.923, 4.42, 4.867], [10.537, 10.468, 8.657], [8.208, 5.858, 2.929], [0.457, 3.088, 6.073], [4.173, 0.424, 3.188], [6.687, 1.388, 10.443], [7.547, 3.456, 0.665], [2.563, 2.396, 2.028], [9.681, 2.328, 9.904], [5.863, 8.997, 0.134], [3.492, 8.268, 10.672], [1.282, 4.358, 8.424], [7.197, 8.303, 2.492], [5.982, 7.068, 9.532], [1.512, 9.303, 4.107], [6.133, 4.357, 9.488], [6.738, 5.792, 7.173], [3.249, 2.698, 10.306], [0.086, 5.234, 1.049], [7.715, 10.232, 7.767], [10.05, 9.104, 6.323], [5.441, 6.123, 1.291], [8.267, 6.235, 10.791], [0.626, 4.575, 3.903], [5.704, 9.369, 4.882], [8.959, 2.324, 7.352], [2.958, 6.696, 3.958], [10.01, 2.691, 1.783], [1.034, 6.96, 9.375], [1.031, 0.143, 6.423], [1.544, 7.443, 2.026], [3.746, 7.774, 8.266]], "Si": [[4.791, 8.225, 9.591], [1.047, 0.222, 8.056], [2.559, 1.665, 0.55], [6.737, 2.122, 1.123], [10.462, 4.047, 5.003], [4.175, 1.824, 6.213], [7.299, 5.875, 4.353], [10.275, 1.761, 0.473]], "Sn": [[7.732, 2.859, 5.79], [10.077, 7.057, 6.234], [6.85, 7.377, 0.698], [4.238, 2.354, 3.322], [7.778, 6.131, 8.792], [10.484, 3.307, 8.131], [0.517, 7.073, 0.392], [2.334, 6.267, 8.019], [9.063, 7.943, 3.222], [3.555, 9.801, 4.289], [5.234, 4.56, 7.623]]}}, "run_times": ["melt and quench on the learned potential PET-MAD-S 1.6 (with VASP's single points, to correct its pressure), 6 runs (99 to 102 atoms): 2,311 to 9,537 s each on 16 vCPUs (AMD EPYC, Intel Xeon).", "r²SCAN+rVV10 relaxation in VASP, 6 runs (99 to 102 atoms): 441 to 2,252 s each on 16 vCPUs (AMD EPYC, Intel Xeon).", "r²SCAN response to a field in VASP, 4 runs (100 to 102 atoms): 891 to 2,800 s each on 16 vCPUs (AMD EPYC, Intel Xeon).", "r²SCAN+rVV10 force constants in VASP, 4 runs (100 to 102 atoms): 755 to 1,185 s each on 16 vCPUs (AMD EPYC).", "r²SCAN+rVV10 elastic constants in VASP, 6 runs (99 to 102 atoms): 932 to 1,824 s each on 16 vCPUs (AMD EPYC, Intel Xeon).", "HSE06 levels in VASP, 4 runs (100 to 102 atoms): 229 to 242 s each on 16 vCPUs (AMD EPYC).", "r²SCAN optical spectrum in VASP, 4 runs (100 to 102 atoms): 1,408 to 1,828 s each on 16 vCPUs (AMD EPYC)."]}